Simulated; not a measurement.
{"film": "organosilicate glass (SiCOH) with one methyl group to each Si", "guest": "Ag", "charge": "+1", "method": "Plane-wave PAW DFT in our DFT code, at Γ, in fixed periodic cells with one added atom of the guest. Many starts were proposed by a learned potential, and r²SCAN found every structure here, with a cutoff of 330 eV, coarse grids and a held total spin. Energies are single points at those structures, with a free spin and the program's search for lower electronic states, in r²SCAN, r²SCAN+rVV10 and PBEsol at 570 eV, and in HSE06 and DD-PBE0 at 510 eV. (The cutoffs are smooth, and the program's warnings quote their upper ends, 10% higher.) Another method may prefer another site, spin or path than r²SCAN's. DD-PBE0 is PBE0 with 1/ε∞ of exact exchange, here 0.47. A full shell with a wide gap was tested for a magnetic state only in r²SCAN. There is no spin–orbit coupling, and no thermal or zero-point term. A cell's highest filled and lowest empty Kohn–Sham levels are given where they lie at the guest, shifted for its images, which can put them outside the gap.", "cells": "The film is modelled by 5 periodic cells, with no surface, which were chosen from 12 for a low energy and a wide gap. Each was built from chosen groups, with no dangling bond, by Wooten, Winer and Weaire's bond switching on our own rough springs, at a chosen 1.3 g/cm³, so its chemistry is assumed, and a deposited film has more defects. The learned potential PET-MAD-S 1.6 then relaxed each, with or without a brief anneal, and kept whichever of 70 or more local disturbances lowered it, and r²SCAN+rVV10 relaxed it to zero stress. This record uses 3 of them.", "check_against_measurements": "This film and charge haven't been checked. In the method's main check, which it missed, singly charged ions' barriers in SiO₂ and As₂Se₃ were about a quarter too low. Six looser comparisons were from 56% too low to 31% too high, and four disputed or doubtful measurements were missed by factors of 2 to 9.", "known_errors": "Cells' barriers scatter by a median 21% of their mean. A missed chain leaves a barrier too high, and a missed site too low. Searched twice as hard from another seed, 11 barriers under 2.8 eV moved by a mean of 7% (37% at worst). Higher ones are usually too high: 11 moved by a mean of 12% (39% at worst), mostly downwards. The RPA, at r²SCAN's structures, differed from 113 full shells' barriers by a mean of 4%, and VASP's r²SCAN from 14 barriers by 1%. In cells four times as large, 9 barriers at charge +1 moved by a mean of 1.4%, and 3 other saddles weren't found again. Real films have rarer and deeper traps, and other defects, than a few small cells do.", "film_alone": {"atoms_in_a_cell": {"Si": 22, "C": 22, "O": 33, "H": 66}, "density_g_per_cm3": 1.5, "r²SCAN_permittivity_at_Γ_as_a_median_of_three_cells": {"static": 3.07, "optical": 2.14}, "gap_at_Γ_eV": {"r²SCAN": 6.06, "r²SCAN+rVV10": 5.91, "PBEsol": 5.47, "HSE06": 6.88, "DD-PBE0": 9.55}}, "definitions": "A cell's barrier is the highest top on the lowest chain of hops found that takes the guest from its lowest site to a site at least 10 Å away, and counts from the lowest site. The search, in r²SCAN, pulled the guest from the low sites in many directions, ran elastic bands between some of them, converged the saddles that mattered, and relaxed to both sides of each. The other methods were run only at the first site and r²SCAN's one or two highest tops, so they can miss their own highest. It's that atom's own barrier, with no field and no other defect. The charge is the whole cell's, and the barrier has no correction for its images. The film's strain energy is that of its atoms as they stand, with the guest taken away, over the untouched film. Its lasting change compares the last site with the first, each emptied and relaxed. Two of the film's atoms count as bonded up to 0.33 Å over their covalent radii's sum, unless both are Si, Ge, B or P and they share two or more N, O or C neighbours. A bond is listed as broken or made only if their distance also changes by over 0.5 Å, and a metal's contacts with metals, Si or Ge aren't listed.", "this_charge's_mean_energy_over_the_stablest_at_mid-gap_eV": {"r²SCAN": 0.0, "HSE06": 0.0}, "mean_barrier_eV": {"r²SCAN": 0.71, "r²SCAN+rVV10": 0.73, "PBEsol": 0.66, "HSE06": 0.65, "DD-PBE0": 0.67}, "methods_spread_percent_of_r²SCAN's": 11, "methods_agree_on_the_cells'_order": false, "rates": {"about": "log₁₀ of the rate a second of such a move, from each method's mean barrier, with an assumed prefactor of 10¹³ a second, no field, and the film and the charge unchanged. An error of 0.2 eV is 1.5 powers of ten at 400 °C.", "100 °C": {"r²SCAN": 3.4, "r²SCAN+rVV10": 3.1, "PBEsol": 4.1, "HSE06": 4.2, "DD-PBE0": 4.0, "r²SCAN's_slowest_and_fastest_cells": [-0.4, 5.4]}, "400 °C": {"r²SCAN": 7.7, "r²SCAN+rVV10": 7.5, "PBEsol": 8.1, "HSE06": 8.1, "DD-PBE0": 8.0, "r²SCAN's_slowest_and_fastest_cells": [5.6, 8.8]}}, "by_cell": {"cell 1": {"search": "141 pulls and 8 bands met 57 sites and 15 converged saddles, in 5,832 force calls, of which the last 3,728 gained little or nothing.", "barrier_eV": {"r²SCAN": 0.99, "r²SCAN+rVV10": 1.02, "PBEsol": 0.91, "HSE06": 0.91, "DD-PBE0": 0.91, "RPA on r²SCAN's orbitals, at Γ only, with a screening cutoff of 400 eV": 1.06}, "r²SCAN": {"lowest_site": {"film's_bonds_changed": "none", "neighbours_Å": "O 2.34, O 2.37, O 2.50, O 2.59", "guest's_Bader_charge_e": 0.72, "cell's_moment_μB": 0, "highest_filled_level": {"over_the_film's_valence_edge_eV": -0.61, "share_on_the_guest": 0.63}, "lowest_empty_level": {"over_the_film's_valence_edge_eV": 4.4, "share_on_the_guest": 0.34}, "film's_strain_energy_eV": 0.34, "atoms_within_3.6_Å_of_the_guest_xyz": "O -1.55 -0.06 1.76; O 2.05 0.28 -1.15; O -0.96 -1.45 -1.80; O 0.88 0.51 2.38; O 0.24 1.94 -1.93; O -2.14 0.85 -1.64; O 2.36 -1.78 0.42; Si -2.43 -0.75 -1.64; Si -0.63 0.50 3.01; Si 3.09 -0.42 -0.09; O 0.14 -3.06 0.81; Si 1.84 1.69 -1.98; O -3.01 -1.11 -0.17; Si -2.76 -1.13 1.44; Si -1.35 2.11 -2.28; Si 1.52 -3.10 -0.06; O 3.23 0.57 1.19; O 1.18 -2.94 -1.64"}, "highest_top": {"distance_from_the_lowest_site_Å": 11.9, "film's_bonds_changed_since_then": "none", "neighbours_Å": "H 2.15, H 2.15, H 2.22, H 2.28", "guest's_Bader_charge_e": 0.7, "cell's_moment_μB": 0, "lowest_empty_level": {"over_the_film's_valence_edge_eV": 3.44, "share_on_the_guest": 0.38}, "film's_strain_energy_eV": 0.54, "atoms_within_3.6_Å_of_the_guest_xyz": "H -1.33 0.28 1.67; H -0.59 -1.43 1.50; H 1.85 1.08 -0.56; H 0.42 1.56 -1.60; C 1.48 1.25 -1.59; C -1.20 -0.73 2.09; H 1.80 -1.64 0.68; H -2.30 -0.87 -0.61; H -1.49 -0.19 -2.06; O -1.60 2.24 -0.54; C -2.42 -0.22 -1.48; O 1.27 -1.52 -2.16; H 1.15 0.81 2.71; H -0.70 -0.60 3.05; Si 1.86 -0.12 -2.78; O 0.21 3.21 0.99; C 1.79 -2.60 1.20; Si -2.97 1.48 -1.00; O -0.77 -3.39 0.27; H 2.02 2.15 -1.89"}, "hops": [{"top_eV": 0.53, "neighbours_at_the_top_Å": "O 2.32, H 2.34, O 2.38, O 2.42, O 2.45", "next_site_eV": 0.4, "neighbours_there_Å": "H 2.15, H 2.24, O 2.41, O 2.41, O 2.46, O 2.63", "guest_moves_Å": 5.5, "film's_largest_move_Å": 0.9, "lesser_sites_passed": 1}, {"top_eV": 0.99, "neighbours_at_the_top_Å": "H 2.15, H 2.15, H 2.22, H 2.28", "next_site_eV": 0.71, "neighbours_there_Å": "H 2.04, H 2.27, O 2.40, O 2.50", "guest_moves_Å": 7.6, "film's_largest_move_Å": 1.6, "lesser_sites_passed": 4}], "film's_bonds_changed_at_the_end": "none", "lasting_change_in_the_film_eV": 0.0}}, "cell 2": {"search": "98 pulls and 4 bands met 63 sites and 20 converged saddles, in 5,678 force calls, of which the last 3,921 gained little or nothing.", "barrier_eV": {"r²SCAN": 0.56, "r²SCAN+rVV10": 0.57, "PBEsol": 0.5, "HSE06": 0.56, "DD-PBE0": 0.54}, "r²SCAN": {"lowest_site": {"film's_bonds_changed": "none", "neighbours_Å": "H 2.01, O 2.40, O 2.40, O 2.55", "guest's_Bader_charge_e": 0.7, "cell's_moment_μB": 0, "lowest_empty_level": {"over_the_film's_valence_edge_eV": 3.67, "share_on_the_guest": 0.4}, "film's_strain_energy_eV": 0.41, "atoms_within_3.6_Å_of_the_guest_xyz": "H -1.20 1.29 0.97; O 2.14 -1.08 -0.10; O -1.32 -0.95 -1.76; O 0.42 2.24 -1.15; C -1.52 1.04 2.00; H -0.69 0.64 2.59; O 2.32 1.44 0.44; O 0.54 -2.71 -1.30; H -2.33 0.32 1.96; H 1.59 -0.05 -2.63; Si -0.14 -1.84 -2.51; Si 3.09 0.01 0.72; Si 2.02 2.46 -0.81; Si -2.42 0.20 -2.24; Si 2.01 -2.65 -0.59; H -3.10 1.41 -0.17; O -1.51 1.44 -2.78; H 1.98 -0.46 2.87; C 1.09 -0.73 -3.32"}, "highest_top": {"distance_from_the_lowest_site_Å": 5.2, "film's_bonds_changed_since_then": "none", "neighbours_Å": "H 2.04, H 2.20, O 2.40, O 2.58", "guest's_Bader_charge_e": 0.7, "cell's_moment_μB": 0, "lowest_empty_level": {"over_the_film's_valence_edge_eV": 3.27, "share_on_the_guest": 0.39}, "film's_strain_energy_eV": 0.53, "atoms_within_3.6_Å_of_the_guest_xyz": "H -0.43 1.64 1.14; H 0.07 -0.25 -2.18; O 1.35 -1.98 -0.02; C -1.53 1.73 1.12; O 0.59 -1.12 2.24; H 1.44 2.09 -0.61; O -2.72 -0.61 0.10; C 0.94 -0.83 -2.54; H 1.78 1.92 1.14; H -1.84 2.26 0.22; Si -2.62 0.27 1.49; Si 0.90 -2.54 1.48; H 1.81 -0.17 -2.57; Si 1.32 -2.38 -1.62; C 1.87 2.58 0.27; O -1.96 -0.66 2.65; H -1.35 -3.11 0.72; Si -0.50 -0.62 3.38; H -1.96 0.22 -2.89; H -1.67 2.41 1.96"}, "hops": [{"top_eV": 0.36, "neighbours_at_the_top_Å": "H 2.29, H 2.31, O 2.33, O 2.42", "next_site_eV": 0.09, "neighbours_there_Å": "H 2.07, H 2.34, H 2.35, O 2.44, O 2.60", "guest_moves_Å": 5.3, "film's_largest_move_Å": 0.7, "lesser_sites_passed": 3}, {"top_eV": 0.28, "neighbours_at_the_top_Å": "H 2.19, H 2.20, H 2.23, H 2.24, H 2.26", "next_site_eV": 0.22, "neighbours_there_Å": "H 2.13, H 2.16, H 2.23, H 2.34, O 2.49", "guest_moves_Å": 1.8, "film's_largest_move_Å": 0.8}, {"top_eV": 0.33, "top_is": "the highest point of a pull or a band, as no saddle converged", "neighbours_at_the_top_Å": "H 1.98, O 2.44, O 2.57", "next_site_eV": 0.18, "neighbours_there_Å": "H 2.25, H 2.26, O 2.30, O 2.50", "guest_moves_Å": 1.9, "film's_largest_move_Å": 1.6}, {"top_eV": 0.56, "neighbours_at_the_top_Å": "H 2.04, H 2.20, O 2.40, O 2.58", "next_site_eV": 0.19, "neighbours_there_Å": "H 2.18, H 2.35, O 2.41, O 2.52", "guest_moves_Å": 5.3, "film's_largest_move_Å": 1.8, "lesser_sites_passed": 1}, {"top_eV": 0.54, "neighbours_at_the_top_Å": "H 1.95, O 2.14, H 2.29", "next_site_eV": 0.09, "neighbours_there_Å": "H 2.07, H 2.34, H 2.35, O 2.44, O 2.60", "guest_moves_Å": 6.9, "film's_largest_move_Å": 0.6, "lesser_sites_passed": 2}], "film's_bonds_changed_at_the_end": "none", "lasting_change_in_the_film_eV": 0.0}}, "cell 3": {"search": "109 pulls and 10 bands met 60 sites and 18 converged saddles, in 6,789 force calls, of which the last 3,782 gained little or nothing.", "barrier_eV": {"r²SCAN": 0.58, "r²SCAN+rVV10": 0.6, "PBEsol": 0.58, "HSE06": 0.48, "DD-PBE0": 0.54}, "r²SCAN": {"lowest_site": {"film's_bonds_changed": "none", "neighbours_Å": "O 2.42, O 2.46, O 2.48, O 2.49, O 2.65", "guest's_Bader_charge_e": 0.72, "cell's_moment_μB": 0, "lowest_empty_level": {"over_the_film's_valence_edge_eV": 3.89, "share_on_the_guest": 0.37}, "film's_strain_energy_eV": 0.47, "atoms_within_3.6_Å_of_the_guest_xyz": "O 2.14 1.06 0.37; O 1.08 -1.01 -1.96; O -2.08 0.98 0.93; O -1.26 -0.01 -2.15; H -1.23 -1.56 1.57; H 0.47 -1.34 2.11; O 0.11 2.25 1.40; C -0.54 -1.61 2.42; H -0.62 2.74 -1.04; Si -0.33 -1.19 -2.79; Si -1.36 1.94 2.06; Si 1.72 2.10 1.58; Si -2.17 1.34 -2.36; H -1.00 -3.07 -1.36"}, "highest_top": {"distance_from_the_lowest_site_Å": 4.4, "film's_bonds_changed_since_then": "none", "neighbours_Å": "H 2.15, H 2.18, O 2.42", "guest's_Bader_charge_e": 0.72, "cell's_moment_μB": 0, "lowest_empty_level": {"over_the_film's_valence_edge_eV": 2.67, "share_on_the_guest": 0.48}, "film's_strain_energy_eV": 0.35, "atoms_within_3.6_Å_of_the_guest_xyz": "H 0.69 -0.96 -1.79; H 1.73 -1.12 0.71; H -1.68 1.22 1.14; H -1.15 -0.95 -1.85; O -1.22 -1.87 0.94; C -0.22 -1.32 -2.30; H 2.15 0.28 1.80; C 2.52 -0.62 1.30; C -2.24 0.56 1.83; Si -2.66 -1.08 1.07; H -1.64 0.43 2.74; O -1.66 2.44 -1.53; O -3.21 -0.91 -0.45; H 3.34 -0.36 0.64; H -0.18 -0.90 -3.30; H 2.92 1.16 -1.57; Si -0.80 -3.44 0.65"}, "hops": [{"top_eV": 0.58, "neighbours_at_the_top_Å": "H 2.15, H 2.18, O 2.42", "next_site_eV": 0.17, "neighbours_there_Å": "H 2.12, H 2.15, O 2.24, O 2.52", "guest_moves_Å": 5.8, "film's_largest_move_Å": 1.9, "lesser_sites_passed": 1}, {"top_eV": 0.28, "neighbours_at_the_top_Å": "H 2.08, H 2.25, H 2.31, O 2.32, O 2.57", "next_site_eV": 0.15, "neighbours_there_Å": "H 2.32, O 2.33, O 2.35", "guest_moves_Å": 2.2, "film's_largest_move_Å": 1.5}, {"top_eV": 0.37, "neighbours_at_the_top_Å": "H 2.12, O 2.45, O 2.51, O 2.63", "next_site_eV": 0.27, "neighbours_there_Å": "H 2.15, H 2.29, O 2.37, O 2.38", "guest_moves_Å": 3.4, "film's_largest_move_Å": 1.7, "lesser_sites_passed": 1}], "film's_bonds_changed_at_the_end": "none", "lasting_change_in_the_film_eV": 0.0}}}, "doubts": ["Some of these results are doubtful; see the notes after them."], "notes_on_the_results": {"doubts": ["In cell 1 a clearly lower chain also goes 10 Å, but was followed only as far as a shallow site, so the barrier may be too high."]}, "run_times": ["further relaxations at one charge, in r²SCAN at the searches' cutoff, in our DFT code, 3 runs (144 atoms): 60 to 83 s each on one H100.", "a stretch of the search for hops, in r²SCAN at the searches' cutoff, in our DFT code, 3 runs (144 atoms): 565 to 735 s each on one H100.", "bands that could complete a lower chain, in r²SCAN at the searches' cutoff, in our DFT code, 2 runs (144 atoms): 25 to 36 s each on one H100.", "single points in r²SCAN, with the search for lower states, in our DFT code, 7 runs (143 to 144 atoms): 82 to 430 s each on 8 vCPUs (AMD EPYC 9755, Intel Xeon 6975P-C).", "single points in r²SCAN, then r²SCAN+rVV10, then PBEsol, with the search for lower states, in our DFT code, 7 runs (144 atoms): 89 to 149 s each on 8 vCPUs (AMD EPYC 9755).", "single points in HSE06, then DD-PBE0, with the search for lower states, in our DFT code, 7 runs (144 atoms): 15 to 25 s each on one H100.", "relaxations of the film with the guest taken out, in r²SCAN at the searches' cutoff, in our DFT code, 3 runs (143 atoms): 179 to 418 s each on 4 vCPUs (AMD EPYC 9755).", "single point with r²SCAN, then the RPA, in our DFT code, 2 runs (144 atoms): 49 to 52 s each on one H100."]}